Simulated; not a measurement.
{"formula": "Ni2ZrAl", "space_group": "Fm-3m", "property": "formation and cohesive energy", "units": {"formation energy": "eV per atom", "cohesive energy": "eV per atom"}, "notes": ["These energies are for 0 K, without zero-point motion, and without spin–orbit coupling unless their method names it.", "The starting structure is a calculated one from the Materials Project, with 4 atoms in the primitive cell.", "Each ground state has the lowest of a few collinear magnetic orders, which needn't be the real crystal's.", "A method without structure_from relaxed the crystal itself. Its time sums all of its runs on this crystal, with any search of magnetic orders. A method with structure_from starts from that ground state, whose runs its time leaves out, and so does one with relaxed_again_from, which then relaxes the crystal by its own method. Runs on elements and free atoms, which many crystals share, are mostly left out too. Machines differ, so like runs' times can differ severalfold. K-points are counted before symmetry."], "notes_on_several_methods": [{"methods": ["B3LYP", "HSE06", "HSE06+D3", "HSEsol", "PBE0", "r²SCAN0", "r²SCANh"], "note": "Elemental Ni's magnetic order and energy are in doubt, since its d orbitals have several states. In our tests in HSE06, a ferromagnet of lower symmetry lay 0.05 eV per atom below the cubic one that was compared."}], "calculated": {"learned potentials": [{"method": "MACE-MPA-0 (a learned potential that was trained on PBE), at its own relaxed structure and not DFT's", "program": "UPET 0.3.1; MACE 0.3.16; ASE 3.30", "values": {"formation energy": -0.593}, "vCPU_hours": 0.7, "longest_run": "The learned potentials MACE-MPA-0, PET-MAD, PET-OMat and PET-OMATPES, relaxation in each (68 atoms): 83 s on 4 vCPUs (Intel Xeon)", "time_is_shared_with": ["PET-OMATPES", "PET-OMat"]}, {"method": "PET-OMat (a learned potential that was trained on PBE), at its own relaxed structure and not DFT's", "program": "UPET 0.3.1; MACE 0.3.16; ASE 3.30", "values": {"formation energy": -0.619}, "vCPU_hours": 0.7, "longest_run": "The learned potentials MACE-MPA-0, PET-MAD, PET-OMat and PET-OMATPES, relaxation in each (68 atoms): 83 s on 4 vCPUs (Intel Xeon)", "time_is_shared_with": ["PET-OMATPES", "MACE-MPA-0"]}, {"method": "PET-OMATPES (a learned potential that was trained on r²SCAN), at its own relaxed structure and not DFT's", "program": "UPET 0.3.1; MACE 0.3.16; ASE 3.30", "values": {"formation energy": -0.608}, "vCPU_hours": 0.7, "longest_run": "The learned potentials MACE-MPA-0, PET-MAD, PET-OMat and PET-OMATPES, relaxation in each (68 atoms): 83 s on 4 vCPUs (Intel Xeon)", "time_is_shared_with": ["PET-OMat", "MACE-MPA-0"]}], "the local density approximation": [{"method": "LDA", "program": "our DFT code", "notes": ["Its PAW files were made for PBE, and in tests two programs' LDA formation energies typically differed by 0.01 eV per atom, and by 0.02 in oxides."], "values": {"formation energy": -0.635}, "magnetic_order": "none", "vCPU_hours": 0.076, "longest_run": "Our DFT code, LDA relaxation (4 atoms, 16×16×16 k-mesh, 4 steps): 9 s on 4 vCPUs (AMD EPYC)"}], "GGAs": [{"method": "BLYP", "program": "our DFT code", "values": {"formation energy": -0.624}, "magnetic_order": "none", "vCPU_hours": 0.09, "longest_run": "Our DFT code, BLYP relaxation (4 atoms, 15×15×15 k-mesh, 4 steps): 7 s on 4 vCPUs (AMD EPYC)"}, {"method": "PBE", "program": "VASP 6.6.1", "values": {"formation energy": -0.614}, "magnetic_order": "none"}, {"method": "PBE", "program": "our DFT code", "values": {"formation energy": -0.611}, "magnetic_order": "none", "vCPU_hours": 0.093, "longest_run": "Our DFT code, PBE single point (8 atoms, 256 k-points, spin-polarised, light settings): 7 s on 4 vCPUs (AMD EPYC)"}, {"method": "PBEsol", "program": "our DFT code", "values": {"formation energy": -0.619}, "magnetic_order": "none", "vCPU_hours": 0.094, "longest_run": "Our DFT code, PBEsol single point (8 atoms, 256 k-points, spin-polarised, light settings): 7 s on 4 vCPUs (AMD EPYC)"}, {"method": "PBEsol", "program": "VASP 6.6.1", "values": {"formation energy": -0.623}, "magnetic_order": "none"}, {"method": "revPBE", "program": "our DFT code", "values": {"formation energy": -0.603}, "magnetic_order": "none", "vCPU_hours": 0.11, "longest_run": "Our DFT code, revPBE single point (8 atoms, 256 k-points, spin-polarised, light settings): 7 s on 4 vCPUs (AMD EPYC)"}, {"method": "RPBE", "program": "our DFT code", "values": {"formation energy": -0.6}, "magnetic_order": "none", "vCPU_hours": 0.1, "longest_run": "Our DFT code, RPBE single point (8 atoms, 256 k-points, spin-polarised, light settings): 8 s on 4 vCPUs (AMD EPYC)"}], "GGAs with dispersion forces": [{"method": "BEEF-vdW", "program": "VASP 6.6.1", "values": {"formation energy": -0.616}, "magnetic_order": "none"}, {"method": "optB86b-vdW", "program": "VASP 6.6.1", "values": {"formation energy": -0.625}, "magnetic_order": "none"}, {"method": "optB88-vdW", "program": "VASP 6.6.1", "values": {"formation energy": -0.633}, "magnetic_order": "none"}, {"method": "PBE+D3", "program": "our DFT code", "values": {"formation energy": -0.631}, "magnetic_order": "none", "vCPU_hours": 0.1, "longest_run": "Our DFT code, PBE+D3 relaxation (4 atoms, 16×16×16 k-mesh, 4 steps): 8 s on 4 vCPUs (AMD EPYC)"}, {"method": "rev-vdW-DF2", "program": "VASP 6.6.1", "values": {"formation energy": -0.631}, "magnetic_order": "none"}, {"method": "revPBE+D3", "program": "our DFT code", "values": {"formation energy": -0.637}, "magnetic_order": "none", "vCPU_hours": 0.1, "longest_run": "Our DFT code, revPBE+D3 single point (8 atoms, 256 k-points, spin-polarised, light settings): 8 s on 4 vCPUs (AMD EPYC)"}, {"method": "rVV10", "program": "VASP 6.6.1", "values": {"formation energy": -0.604}, "magnetic_order": "none"}, {"method": "vdW-DF-cx", "program": "VASP 6.6.1", "values": {"formation energy": -0.624}, "magnetic_order": "none"}, {"method": "vdW-DF2", "program": "VASP 6.6.1", "values": {"formation energy": -0.621}, "magnetic_order": "none"}, {"method": "vdW-DF3-opt2", "program": "VASP 6.6.1", "values": {"formation energy": -0.633}, "magnetic_order": "none"}, {"method": "BEEF-vdW, with its ensemble's spread", "program": "VASP 6.6.1", "relaxed_again_from": "r²SCAN", "uncertainty_of_the_calculation": {"formation energy": 0.04}, "values": {"formation energy": -0.616}}], "meta-GGAs": [{"method": "LAK", "program": "VASP 6.6.1", "values": {"formation energy": -0.552}, "magnetic_order": "antiferromagnetic"}, {"method": "MS2", "program": "VASP 6.6.1", "notes": ["In our tests on magnetic metals, MS2's runs in VASP on one structure settled in states up to 0.17 eV per atom apart."], "values": {"formation energy": -0.571}, "magnetic_order": "antiferromagnetic"}, {"method": "OFR2", "program": "VASP 6.6.1", "notes": ["In our tests this functional took one or more elements, which it isn't run on, to energies that seem too low by over 0.1 eV per atom. A compound could do the same."], "values": {"formation energy": -0.607}, "magnetic_order": "none"}, {"method": "revTPSS", "program": "VASP 6.6.1", "notes": ["In our tests this functional took one or more elements, which it isn't run on, to energies that seem too low by over 0.1 eV per atom. A compound could do the same."], "values": {"formation energy": -0.587}, "magnetic_order": "none"}, {"method": "r²SCAN", "program": "our DFT code", "values": {"formation energy": -0.608, "cohesive energy": 5.25}, "magnetic_order": "none", "vCPU_hours": 0.17, "longest_run": "Our DFT code, r²SCAN single point (8 atoms, 256 k-points, spin-polarised, light settings): 16 s on 4 vCPUs (AMD EPYC)", "notes_on_the_results": {"notes": ["Its formation energy is from ferromagnetic fcc Ni (space group Fm-3m), ω-Zr (space group P6/mmm, lower in r²SCAN than its usual form) and fcc Al (space group Fm-3m)."]}}, {"method": "r²SCAN", "program": "VASP 6.6.1", "values": {"formation energy": -0.606, "cohesive energy": 5.24}, "magnetic_order": "none", "notes_on_the_results": {"notes": ["Its formation energy is from ferromagnetic fcc Ni (space group Fm-3m), ω-Zr (space group P6/mmm, lower in r²SCAN than its usual form) and fcc Al (space group Fm-3m)."]}}, {"method": "r²SCAN", "program": "ABINIT 10.8.3", "values": {"formation energy": -0.613}, "magnetic_order": "none", "notes_on_the_results": {"notes": ["Its formation energy is from ferromagnetic fcc Ni (space group Fm-3m), ω-Zr (space group P6/mmm, lower in r²SCAN than its usual form) and fcc Al (space group Fm-3m)."]}}, {"method": "r²SCAN+D3", "program": "our DFT code", "values": {"formation energy": -0.617}, "magnetic_order": "none", "vCPU_hours": 0.1, "longest_run": "Our DFT code, r²SCAN+D3 relaxation (4 atoms, 16×16×16 k-mesh, 4 steps): 12 s on 4 vCPUs (AMD EPYC)"}, {"method": "r²SCAN+D4", "program": "our DFT code", "values": {"formation energy": -0.602}, "magnetic_order": "none", "vCPU_hours": 0.12, "longest_run": "Our DFT code, r²SCAN+D4 single point (8 atoms, 256 k-points, spin-polarised, light settings): 11 s on 4 vCPUs (AMD EPYC)"}, {"method": "r²SCAN+rVV10", "program": "our DFT code", "values": {"formation energy": -0.603, "cohesive energy": 5.49}, "magnetic_order": "none", "vCPU_hours": 0.14, "longest_run": "Our DFT code, r²SCAN+rVV10 single point (8 atoms, 256 k-points, spin-polarised, light settings): 10 s on 4 vCPUs (AMD EPYC)", "notes_on_the_results": {"notes": ["Its formation energy is from ferromagnetic fcc Ni (space group Fm-3m), ω-Zr (space group P6/mmm, lower in r²SCAN+rVV10 than its usual form) and fcc Al (space group Fm-3m)."]}}, {"method": "r²SCAN-L", "program": "VASP 6.6.1", "notes": ["In our tests this functional took one or more elements, which it isn't run on, to energies that seem too low by over 0.1 eV per atom. A compound could do the same."], "values": {"formation energy": -0.592}, "magnetic_order": "none"}], "hybrid functionals": [{"method": "B3LYP", "program": "our DFT code", "values": {"formation energy": -0.67}, "magnetic_order": "none", "vCPU_hours": 1.3, "longest_run": "Our DFT code, B3LYP single point (4 atoms, 7×7×7 k-mesh, spin-polarised): 85 s on 16 vCPUs (Intel Xeon)"}, {"method": "HSE06", "program": "our DFT code", "values": {"formation energy": -0.631}, "magnetic_order": "ferromagnetic", "vCPU_hours": 2.4, "longest_run": "Our DFT code, HSE06 relaxation (4 atoms, 7×7×7 k-mesh, spin-polarised, 2 steps): 3.0 min on 16 vCPUs (Intel Xeon)", "notes_on_the_results": {"notes": ["Its formation energy is from fcc Ni (space group Fm-3m, antiferromagnetic in the lowest state that our search found in HSE06, unlike the real metal), hcp Zr (space group P6_3/mmc) and fcc Al (space group Fm-3m)."]}}, {"method": "HSE06+D3", "program": "our DFT code", "values": {"formation energy": -0.678}, "magnetic_order": "ferromagnetic", "vCPU_hours": 2.2, "longest_run": "Our DFT code, HSE06+D3 single point (4 atoms, 7×7×7 k-mesh, spin-polarised): 2.6 min on 16 vCPUs (AMD EPYC)"}, {"method": "HSEsol", "program": "our DFT code", "values": {"formation energy": -0.657}, "magnetic_order": "ferromagnetic", "vCPU_hours": 3.0, "longest_run": "Our DFT code, HSEsol relaxation (4 atoms, 7×7×7 k-mesh, spin-polarised, 4 steps): 3.8 min on 16 vCPUs (AMD EPYC)"}, {"method": "PBE0", "program": "our DFT code", "values": {"formation energy": -0.629}, "magnetic_order": "none", "vCPU_hours": 1.3, "longest_run": "Our DFT code, PBE0 single point (4 atoms, 7×7×7 k-mesh, spin-polarised): 96 s on 16 vCPUs (AMD EPYC)", "notes_on_the_results": {"notes": ["Its formation energy is from fcc Ni (space group Fm-3m, antiferromagnetic in the lowest state that our search found in PBE0, unlike the real metal), hcp Zr (space group P6_3/mmc) and fcc Al (space group Fm-3m)."]}}, {"method": "r²SCAN0", "program": "our DFT code", "values": {"formation energy": -0.585}, "magnetic_order": "ferromagnetic", "vCPU_hours": 2.2, "longest_run": "Our DFT code, r²SCAN0 relaxation (4 atoms, 7×7×7 k-mesh, spin-polarised, 4 steps): 3.4 min on 16 vCPUs (AMD EPYC)", "notes_on_the_results": {"notes": ["Its formation energy is from fcc Ni (space group Fm-3m, antiferromagnetic in the lowest state that our search found in r²SCAN0, unlike the real metal), ω-Zr (space group P6/mmm; r²SCAN0 puts this form 18 meV per atom lower than hcp Zr) and fcc Al (space group Fm-3m)."]}}, {"method": "r²SCANh", "program": "our DFT code", "values": {"formation energy": -0.629}, "magnetic_order": "ferromagnetic", "vCPU_hours": 1.4, "longest_run": "Our DFT code, r²SCANh relaxation (4 atoms, 7×7×7 k-mesh, spin-polarised, 4 steps): 1.8 min on 16 vCPUs (Intel Xeon)"}], "the RPA": [{"method": "RPA", "program": "VASP 6.6.1", "structure_from": "r²SCAN", "qualified_as": {"formation energy": "from hcp Zr"}, "uncertainty_of_the_calculation": {"formation energy": 0.04, "cohesive energy": 0.31}, "notes": ["The RPA's orbitals, r²SCAN's and not PBEsol's, were chosen here partly because they matched measured energies and volumes slightly better, in tests that may have included this crystal."], "values": {"formation energy": -0.58, "cohesive energy": 5.0}}]}, "without_a_value": [{"methods": ["SCAN in VASP"], "why": "Our set-up doesn't run it."}, {"methods": ["AM05 in VASP"], "why": "It ran, and gave no value of this that we count. Its report says: Elemental Zr couldn't be calculated in AM05, so there is no formation energy."}, {"methods": ["PBE+U in our DFT code"], "why": "Our set-up doesn't run it: PBE+U's Hubbard U and elements' energies were fitted to oxides, and don't hold in an alloy."}, {"methods": ["AFQMC on cohesion, on r²SCAN in our DFT code"], "why": "Our set-up doesn't run it: This set-up of AFQMC has no energy for a free atom of Ni."}, {"methods": ["diffusion Monte Carlo on cohesion, on r²SCAN in our DFT code"], "why": "Our set-up doesn't run it: As it's set up here, diffusion Monte Carlo takes only an insulator without moments, and this crystal isn't one."}]}